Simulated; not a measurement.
{"formula": "C26H38Ge2N4", "space_group": "P-1", "property": "relaxed structure and formation energy", "method": {"name": "r²SCAN+rVV10", "program": "dft", "known_error": "On molecular and organic crystals with hydrogen in our tests, none with a Hubbard U, it put 14 formation energies 0.1 eV per atom below their measured enthalpies, and made volumes 5% too small, on average. Its competing phases and elements may have used any of our builds. Put on one zero, their energies agreed within 0.13 meV per atom in nine of ten, but about one magnetic run in fifty ended in another state."}, "notes": ["The hull is built from a list of measured and predicted phases of these elements, in the same method. Most of those were relaxed by a learned potential and then loosely by DFT, which in a few left the potential's cell as it was.", "The formation energy leaves out zero-point energy, which matters with so much hydrogen.", "The cohesive energy is relative to free atoms, and not to free molecules.", "An organic compound can lie far above the hull and still keep, since its bonds change only over high barriers.", "The groups are judged by their atoms' distances, and leave out bonds to metals.", "A label such as N1 counts that element's sites, in the structure's order.", "Our list of phases has no other structure of this formula, so none was compared.", "In a crystal of molecules, the gap in r²SCAN+rVV10 was typically 35 to 45% narrower than by G₀W₀ in our tests."], "values": {"formation_energy_eV_per_atom": -0.093, "energy_above_hull_meV_per_atom": 110, "cohesive_energy_eV_per_atom": 4.61, "band_gap_eV": 2.45, "gap_is_direct": false, "least_direct_gap_eV": 2.79, "density_g_per_cm3": 1.45, "volume_Å3_per_atom": 9.05, "magnetic_order": "none", "covalent_groups_of_non_metals_per_formula_unit": {"C26H38N4": 1}, "dimensions_of_bonding": 0, "is_polar": false, "nearest_neighbours_Å": {"H–C": 1.08, "N–C": 1.37, "C–C": 1.39, "N–Ge": 1.87}, "neighbours": {"N1 and N2": "2 C at 1.37 to 1.45 Å (119 to 122° apart) and 1 Ge at 1.87 to 1.88 Å", "H1, H2, H3, H4, H5, H6, H7, H8, H9, H10, H11, H12, H13, H14, H15, H16, H17, H18 and H19": "1 C at 1.08 to 1.10 Å", "Ge": "2 N at 1.87 and 1.88 Å (85° apart)", "C1": "2 H at 1.10 Å (108° apart) and 2 C at 1.52 Å (C–C–C 111°)", "C2 and C6": "1 N at 1.37 to 1.38 Å and 2 C at 1.40 to 1.42 Å", "C3 and C9": "2 H at 1.09 to 1.10 Å (106 to 107° apart), 1 N at 1.45 Å and 1 C at 1.52 to 1.55 Å (N–C–C 113 to 116°)", "C4": "4 C (3 at 1.53 and 1 at 1.55 Å)", "C5, C7 and C10": "3 H at 1.09 Å and 1 C at 1.53 Å", "C8, C11, C12 and C13": "1 H at 1.08 Å and 2 C at 1.39 to 1.40 Å (C–C–C 120°)"}, "lowest_mixture_of_other_formulas": [{"formula": "CH4", "space_group": "I-43m", "share_of_atoms": 0.464, "formation_energy_eV_per_atom": -0.258, "structure_is_from": "the Materials Project"}, {"formula": "C", "share_of_atoms": 0.279}, {"formula": "NH3", "space_group": "P2_13", "share_of_atoms": 0.229, "formation_energy_eV_per_atom": -0.365, "structure_is_from": "the Materials Project"}, {"formula": "Ge", "share_of_atoms": 0.029}], "energy_above_that_mixture_meV_per_atom": 110}, "structure": {"cell": {"a": 5.765, "b": 6.193, "c": 18.232, "alpha": 98.64, "beta": 91.24, "gamma": 99.88}, "sites": [["N", "2i", 0.0379, 0.0924, 0.3807], ["N", "2i", 0.1039, 0.1411, 0.7427], ["H", "2i", 0.0282, 0.4814, 0.5824], ["H", "2i", 0.0773, 0.8249, 0.838], ["H", "2i", 0.1045, 0.1524, 0.4962], ["H", "2i", 0.1189, 0.4969, 0.2152], ["H", "2i", 0.1078, 0.8827, 0.936], ["H", "2i", 0.1828, 0.6587, 0.1091], ["H", "2i", 0.2093, 0.8929, 0.0632], ["H", "2i", 0.2094, 0.4371, 0.8163], ["H", "2i", 0.2244, 0.6552, 0.5338], ["H", "2i", 0.2001, 0.2796, 1.002], ["H", "2i", 0.2397, 0.9288, 0.1614], ["H", "2i", 0.22, 0.5018, 0.9505], ["H", "2i", 0.296, 0.3239, 0.4461], ["H", "2i", 0.3577, 0.9353, 0.8823], ["H", "2i", 0.4053, 0.2491, 0.8114], ["H", "2i", 0.4087, 0.9771, 0.4534], ["H", "2i", 0.4439, 0.3382, 0.9468], ["H", "2i", 0.4397, 0.4077, 0.2901], ["H", "2i", 0.4079, 0.3493, 0.5925], ["Ge", "2i", 0.2018, 0.8931, 0.6885], ["C", "2i", 0.0394, 0.5772, 0.5363], ["C", "2i", 0.0752, 0.7856, 0.2921], ["C", "2i", 0.1112, 0.2445, 0.449], ["C", "2i", 0.1216, 0.1756, 0.8833], ["C", "2i", 0.143, 0.8261, 0.1125], ["C", "2i", 0.1567, 0.9196, 0.3612], ["C", "2i", 0.1695, 0.9411, 0.8849], ["C", "2i", 0.1782, 0.6008, 0.2676], ["C", "2i", 0.2179, 0.2603, 0.8124], ["C", "2i", 0.2539, 0.3329, 0.9494], ["C", "2i", 0.3436, 0.8708, 0.4019], ["C", "2i", 0.3611, 0.5514, 0.3097], ["C", "2i", 0.4455, 0.687, 0.3761]], "relaxed_in": "r²SCAN+rVV10", "before_relaxation": {"source": "a measured one from the Crystallography Open Database", "space_group": "P-1", "cell": {"a": 5.891, "b": 6.223, "c": 18.54, "alpha": 98.64, "beta": 92.13, "gamma": 99.7}, "sites": [["N", "2i", 0.0391, 0.0983, 0.3806], ["N", "2i", 0.0993, 0.1314, 0.7419], ["H", "2i", 0.0286, 0.4871, 0.5763], ["H", "2i", 0.0862, 0.8305, 0.8415], ["H", "2i", 0.1041, 0.1615, 0.4899], ["H", "2i", 0.1281, 0.5225, 0.223], ["H", "2i", 0.1334, 0.8857, 0.9284], ["H", "2i", 0.1638, 0.6867, 0.1117], ["H", "2i", 0.1849, 0.8967, 0.0705], ["H", "2i", 0.1963, 0.4073, 0.8151], ["H", "2i", 0.2007, 0.6474, 0.5347], ["H", "2i", 0.213, 0.2648, 0.9913], ["H", "2i", 0.2169, 0.9305, 0.1578], ["H", "2i", 0.222, 0.4676, 0.947], ["H", "2i", 0.2738, 0.3201, 0.4472], ["H", "2i", 0.341, 0.9331, 0.8765], ["H", "2i", 0.3807, 0.2457, 0.8101], ["H", "2i", 0.3984, 0.9688, 0.4469], ["H", "2i", 0.4242, 0.3244, 0.9418], ["H", "2i", 0.43, 0.4394, 0.2935], ["H", "2i", 0.4318, 0.3349, 0.5962], ["Ge", "2i", 0.1971, 0.8898, 0.6878], ["C", "2i", 0.0379, 0.5757, 0.536], ["C", "2i", 0.0794, 0.7959, 0.2928], ["C", "2i", 0.1114, 0.2479, 0.4491], ["C", "2i", 0.1258, 0.1643, 0.8808], ["C", "2i", 0.1332, 0.8376, 0.1144], ["C", "2i", 0.1583, 0.9271, 0.3611], ["C", "2i", 0.1761, 0.9328, 0.8819], ["C", "2i", 0.1817, 0.6134, 0.2683], ["C", "2i", 0.2137, 0.2505, 0.8113], ["C", "2i", 0.2581, 0.3191, 0.9461], ["C", "2i", 0.3423, 0.8784, 0.4017], ["C", "2i", 0.3622, 0.5644, 0.3102], ["C", "2i", 0.4431, 0.6977, 0.3761]]}}, "measured": ["Measured at 153 K: a = 5.891 Å, b = 6.223 Å, c = 18.540 Å, α = 98.64°, β = 92.13° and γ = 99.70° (Zabula et al., Organometallics, 2007; COD 4073076). The relaxed volume is 4.2% smaller. In the measured cell, the relaxed fractional coordinates put every atom but H within 0.11 Å of its measured place, and every H within 0.23 Å. A measured place of H is often rough, above all where it was found with X-rays, which hardly see H and put it too near the atom that it is bonded to."], "notes_on_the_results": {"notes": ["DFT reaches this structure both by itself and after a learned potential has taken the relaxation's first steps. No distortion of lower symmetry was looked for, except any that an order of spins or orbitals brings, so the crystal may be unstable against one.", "The strongest bonds, judged by their lengths, form separate Ge₂C₂₆N₄H₃₈ groups, and the shortest contact between those is H–H at 1.94 Å. Between atoms other than H it is Ge–C at 3.36 Å.", "The formation energy is relative to N₂ molecules, H₂ molecules, diamond Ge and graphite.", "No moments survive from a start with parallel spins.", "The band gap is indirect, from the zone-boundary point k = (0, 0.5, 0) to the zone-boundary point k = (0.5, −0.5, 0). The least direct gap lies at a point near k = (0.06, −0.48, 0.03). Here k is in the reciprocal axes of the conventional cell."]}, "run_times": {"relaxation_and_ground_state": ["The learned potential PET-MAD, first guess at the structure, which DFT may not use (70 atoms): 48 s on 4 vCPUs (AMD EPYC).", "r²SCAN+rVV10 single point, 2 runs (70 atoms, 16 k-points, spin-polarised): 13 to 16 s each on 16 vCPUs (AMD EPYC).", "r²SCAN+rVV10 relaxation, 3 runs (70 atoms): from 26 s (12 k-points, 11 steps) to 37 s (16 k-points, 12 steps) on 16 vCPUs (AMD EPYC), summing to 97 s.", "r²SCAN+rVV10 single point with band energies, 3 runs (70 atoms, 16 k-points): from 19 s (bands at 60 k-points) to 26 s (bands at 74 k-points) on 16 vCPUs, summing to 66 s.", "Together these used 54 vCPU-minutes."]}}